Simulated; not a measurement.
{"formula": "Ag2GaBS4", "space_group": "I-4", "property": "electronic permittivity and Born charges", "method": {"name": "HSE06 perturbation theory, with the ions held, on the structure from r²SCAN", "program": "dft", "known_error": "In our tests of HSE06 on 19 crystals without moments, the electronic permittivity was typically 2% from the measured one, and at worst 35% too low."}, "notes": ["Those differ slightly, which adds to the error of any difference between the runs, and can by itself fail a check.", "The indices and the reflectance, at normal incidence, hold well below the gap and above the vibrations, and the polarisability is by Clausius and Mossotti's relation. A single permittivity is a mean over directions, and the single index and the reflectance follow from the mean electronic permittivity. The principal indices are listed lowest first, and the birefringence is their spread.", "Tensors have x along a and y in the plane of a and b, and a Born tensor is that of the atom at its site's listed position, with a row for each direction of the field. An element's sites are numbered in the structure's order.", "The structure's stability wasn't tested in HSE06.", "The remaining notes are on the crystal's structure and ground state.", "r²SCAN puts Cu's and Ag's filled d levels too high, so such a compound's gap is typically 0.6 to 1.1 eV too narrow, and can close."], "values": {"electronic_permittivity": 6.14, "refractive_index": 2.48, "principal_refractive_indices": [2.427, 2.503, 2.503], "birefringence": 0.076, "reflectance_below_the_gap": 0.181, "electronic_polarisability_Å3_per_formula_unit": 22.6, "electronic_permittivity_tensor": [[6.27, 0, 0], [0, 6.27, 0], [0, 0, 5.89]], "born_charges_e": [{"site": "Ag1", "mean": 1.02, "tensor": [[1.08, -0.07, 0], [0.07, 1.08, 0], [0, 0, 0.91]]}, {"site": "Ag2", "mean": 1.15, "tensor": [[1.32, 0.01, 0], [-0.01, 1.32, 0], [0, 0, 0.81]]}, {"site": "Ga", "mean": 2.84, "tensor": [[2.8, -0.15, 0], [0.15, 2.8, 0], [0, 0, 2.93]]}, {"site": "B", "mean": 1.94, "tensor": [[1.99, 0.28, 0], [-0.28, 1.99, 0], [0, 0, 1.85]]}, {"site": "S", "mean": -1.74, "tensor": [[-1.59, 0.16, 0.2], [0.2, -2.0, -0.68], [0.18, -0.55, -1.63]]}]}, "structure": {"cell": {"a": 5.611, "c": 9.543}, "sites": [["Ag", "2a", 0, 0, 0], ["Ag", "2c", 0, 0.5, 0.25], ["Ga", "2b", 0, 0, 0.5], ["B", "2d", 0, 0.5, 0.75], ["S", "8g", 0.1853, 0.2802, 0.637]], "relaxed_in": "r²SCAN", "starting_structure": "a calculated one from the Alexandria database"}, "ground_state": {"method": "r²SCAN", "program": "dft", "energy_above_hull_meV_per_atom": 20, "magnetic_order": "none"}, "run_times": {"this_property": ["HSE06 single point (8 atoms, 32 k-points): 8 s on 16 vCPUs (AMD EPYC).", "HSE06 DFPT permittivity and Born charges with their ground state (8 atoms, 32 k-points): 4.5 min on 16 vCPUs (AMD EPYC).", "HSE06 DFPT permittivity and Born charges with their ground state (8 atoms, 5×5×5 k-mesh, 6×6×6 k-mesh for the field's response in a reduced basis, 10×10×10 k-mesh for the sum of the electric susceptibility, 3×3×3 k-mesh for the exact exchange in that response): 9.5 min on 32 vCPUs (AMD EPYC).", "r²SCAN DFPT permittivity and Born charges with their ground state (8 atoms, 32 k-points): 34 s on 4 vCPUs (AMD EPYC).", "r²SCAN DFPT permittivity and Born charges with their ground state (8 atoms, 5×5×5 k-mesh, further k-points of its own for the field's response): 11 s on 16 vCPUs (AMD EPYC).", "Together these used 6.4 vCPU-hours."]}}